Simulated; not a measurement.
{"material": "Ni(111) on CaWO₄(001) (scheelite structure)", "family": "metal films on oxides and halides", "design": {"metal": "Ni(111)", "substrate": "CaWO4(001)"}, "interface": "Ni(111) on CaWO₄(001) (scheelite structure)", "metal_structure": "fcc", "model": "A clean film on a clean face, at 0 K. It is strained to a common cell with at least six of its atoms to a layer, and never to a smaller one or a multiple of that, even where the two lattices match, so it usually meets the face at many different sites. The work of adhesion is the work to part them, or twice the metal's surface energy if that is less. The contact angle follows from it by the Young–Dupré equation.", "method": "r²SCAN+rVV10 with PAW at 450 eV, in the DFT code. The learned potential PET-MAD searched for the face's reconstruction and the film's placing, and DFT relaxed the lowest that it found, with the ceramic's lower half held and the film's outer layers rigid. There is no dipole correction. Each material's crystal and surface energy, and an insulator's band edges, were calculated once beforehand, and aren't among this design's timed runs.", "check_against_measurements": {"summary": "The work of adhesion was compared with published wetting, mostly read at second hand (Harding 1970, Ogino 1973, Li 1992, Gladkikh 2015, and others). Nearly all is of liquid drops, whose works were divided by 0.78, the median ratio of the liquids' measured tensions to the calculated surface energies. On 46 pairs, changes were 0.73 J/m² off, against 0.84 for predicting none, but changes of substrate alone were no better than predicting none, and Fe, Co and Ni on silica came out about 1 J/m² too low. So the least change is supported only for a change of metal. A single contact angle, fitted to all pairs, does better, at 0.60. Pairs that reacted in the laboratory were left out, though some are allowed here, such as Ti on MgO. The angle was not scored, and the height and the barrier are unchecked. Three pairs that were found later, on Y₂O₃ and BaTiO₃, were missed by 0.4 to 0.6 J/m², and leave those figures nearly as they are. Only 16 of the listed crystals were compared, so the rest are unchecked, as are films of Sb, Bi and compounds.", "properties": {"work of adhesion": {"bar": "missed, with an error in a change of 0.73 J/m² where at most 0.45 was allowed, and 73% of signs right where 80% were needed", "least_change_taken_as_resolved": "0.8 J/m²"}}, "failed": {"a work of adhesion's change between two substrates": "an error in a change of 0.68 J/m², against a bar of 0.45 and 0.60 for predicting no change"}}, "warnings": ["The pair was screened for reactions by a potential with no spin, which can miss this metal's.", "There is no Hubbard U, and no spin unless the metal is a magnet, so electrons that pass to the oxide's cations are poorly described."], "work_of_adhesion_J_per_m2": 0.86, "work_to_part_J_per_m2": 0.86, "work_to_part_before_sides_relax_J_per_m2": 1.49, "work_to_part_by_PET_MAD_J_per_m2": 0.63, "given_back_as_sides_relax_J_per_m2": {"film": 0.07, "ceramic": 0.56}, "contact_angle_degrees": 131, "metal_surface_energy_J_per_m2": 2.47, "ceramic_surface_energy_mean_of_both_faces_J_per_m2": 0.75, "first_layer_above_highest_ceramic_atom_angstrom": 1.7, "first_layer_to_nearest_ceramic_atom": {"Ni–O": {"least_angstrom": 1.92, "mean_angstrom": 2.37, "film_atoms": 15, "film_atoms_near_the_least": 8, "near_means_within_angstrom": 0.35}, "Ni–Ca": {"least_angstrom": 3.01, "mean_angstrom": 3.55, "film_atoms": 15, "film_atoms_near_the_least": 6, "near_means_within_angstrom": 0.35}, "Ni–W": {"least_angstrom": 2.55, "mean_angstrom": 3.27, "film_atoms": 15, "film_atoms_near_the_least": 3, "near_means_within_angstrom": 0.35}}, "in_the_top_angstrom_of_a_cell_of_the_bare_face": "2 O", "area_angstrom2": 81.6, "film_principal_strains": [0.0426, 0.0033], "angle_as_laid_between_film_shortest_in_plane_bond_and_face_shortest_repeat_degrees": 15.9, "k_mesh": [4, 3, 1], "electron_barrier_with_HSE06_edges_eV": 1.52, "ceramic_HSE06_gap_on_its_mesh_eV": 5.69, "barrier_range_over_the_middle_atoms_eV": 0.49, "barrier_definition": "The bulk's HSE06 conduction edge, lined up on the electrostatic potential at the slab's middle atoms, less the slab's r²SCAN+rVV10 Fermi level. The range is the span of those atoms' line-ups. That span is between single sites of a thin, relaxed slab, and isn't the mean's error. In 173 test designs the innermost atoms alone moved the mean by at most about 0.25 eV.", "bulk_HSE06_and_r2SCAN_edges_seconds_on_16_CPUs": 57, "crystals": ["CaWO₄ is indexed in I41/a, with a = 5.217 Å, c = 11.261 Å, as DFT relaxed it. It started from the Crystallography Open Database's entry 9009627, which PET-MAD relaxed first."], "structure_relaxed_by_PET_MAD": {"cell_angstrom": [[5.217, 5.217, 0.0], [-5.217, 10.433, 0.0], [0.0, 0.0, 29.148]], "elements": ["O", "O", "O", "O", "O", "O", "Ca", "Ca", "Ca", "W", "W", "W", "O", "O", "O", "O", "O", "O", "O", "O", "O", "O", "O", "O", "Ca", "Ca", "Ca", "W", "W", "W", "O", "O", "O", "O", "O", "O", "O", "O", "O", "O", "O", "O", "Ca", "Ca", "Ca", "W", "W", "W", "O", "O", "O", "O", "O", "O", "O", "O", "O", "O", "O", "O", "Ca", "Ca", "Ca", "W", "W", "W", "O", "O", "O", "O", "O", "O", "Ni", "Ni", "Ni", "Ni", "Ni", "Ni", "Ni", "Ni", "Ni", "Ni", "Ni", "Ni", "Ni", "Ni", "Ni", "Ni", "Ni", "Ni", "Ni", "Ni", "Ni", "Ni", "Ni", "Ni", "Ni", "Ni", "Ni", "Ni", "Ni", "Ni", "Ni", "Ni", "Ni", "Ni", "Ni", "Ni", "Ni", "Ni", "Ni", "Ni", "Ni", "Ni", "Ni", "Ni", "Ni", "Ni", "Ni", "Ni", "Ni", "Ni", "Ni", "Ni", "Ni", "Ni", "Ni", "Ni", "Ni", "Ni", "Ni", "Ni"], "positions_angstrom": [[-1.148, 11.318, 5.5], [4.069, 6.101, 5.5], [-1.148, 6.101, 5.5], [1.153, 4.341, 5.501], [1.153, 9.557, 5.501], [-4.063, 9.557, 5.501], [2.61, 2.612, 6.505], [2.61, 7.829, 6.505], [-2.606, 7.829, 6.505], [0.002, 0.004, 6.503], [0.002, 5.221, 6.503], [0.002, 10.437, 6.503], [-0.913, 14.364, 7.402], [-0.913, 3.931, 7.402], [-0.913, 9.147, 7.402], [0.915, 1.295, 7.402], [0.915, 6.512, 7.402], [0.915, 11.728, 7.402], [-1.743, 11.683, 8.287], [3.473, 6.466, 8.287], [-1.743, 6.466, 8.287], [1.745, 3.975, 8.285], [1.745, 9.191, 8.285], [-3.472, 9.191, 8.285], [0.001, 2.611, 9.237], [0.001, 7.827, 9.237], [0.001, 13.044, 9.237], [-2.607, 10.436, 9.245], [2.61, 5.219, 9.245], [-2.607, 5.219, 9.245], [3.867, 4.403, 10.221], [-1.349, 4.403, 10.221], [-1.349, 9.62, 10.221], [-3.867, 11.247, 10.221], [1.349, 6.03, 10.221], [1.349, 11.247, 10.221], [1.296, 3.416, 11.175], [1.319, 8.642, 11.153], [-3.919, 8.64, 11.155], [-1.316, 12.235, 11.179], [3.928, 7.005, 11.168], [-1.302, 7.012, 11.141], [0.005, -0.015, 12.12], [0.01, 5.226, 12.098], [-0.008, 10.439, 12.106], [2.599, 2.612, 12.095], [2.626, 7.835, 12.064], [-2.609, 7.82, 12.053], [-3.411, 11.779, 13.076], [1.847, 6.571, 13.05], [1.834, 11.757, 13.02], [3.37, 3.909, 13.046], [-1.794, 3.875, 13.052], [-1.828, 9.084, 13.041], [0.802, 3.86, 14.307], [0.744, 9.132, 14.139], [-4.437, 9.074, 14.238], [-0.804, 11.797, 14.225], [4.428, 6.614, 14.342], [-0.719, 6.516, 14.14], [-2.626, 10.414, 14.858], [2.608, 5.254, 14.876], [-2.585, 5.204, 14.808], [0.021, 2.634, 15.335], [-0.012, 7.839, 15.113], [0.003, 13.021, 15.245], [1.436, 1.645, 16.068], [1.446, 7.019, 15.888], [1.466, 12.069, 15.853], [-1.405, 14.036, 15.908], [-1.361, 3.661, 16.096], [-1.486, 8.647, 15.835], [4.665, 17.562, 17.784], [1.162, 14.12, 17.791], [3.961, 19.964, 17.653], [2.952, 15.83, 17.872], [0.468, 16.515, 17.645], [-1.97, 17.142, 17.814], [2.173, 18.253, 17.692], [-0.3, 18.982, 17.728], [-2.664, 19.662, 17.723], [1.485, 20.666, 17.827], [-0.93, 21.436, 17.807], [1.832, 11.698, 17.656], [0.84, 23.1, 17.621], [3.621, 13.459, 17.676], [5.361, 15.165, 17.783], [5.672, 16.561, 19.713], [2.212, 13.076, 19.68], [-0.245, 13.769, 19.716], [3.939, 14.807, 19.73], [1.475, 15.526, 19.716], [-0.925, 16.158, 19.639], [3.216, 17.269, 19.722], [0.755, 17.963, 19.67], [-1.663, 18.622, 19.725], [2.532, 19.655, 19.676], [0.067, 20.371, 19.726], [-2.378, 21.096, 19.674], [1.811, 22.108, 19.719], [-0.59, 22.836, 19.667], [1.158, 24.53, 19.66], [1.456, 10.317, 21.647], [3.194, 12.056, 21.647], [0.76, 12.751, 21.647], [4.933, 13.794, 21.647], [2.499, 14.49, 21.647], [0.065, 15.186, 21.647], [4.238, 16.229, 21.647], [1.804, 16.924, 21.647], [-0.631, 17.62, 21.647], [3.542, 18.663, 21.647], [1.108, 19.359, 21.647], [-1.326, 20.054, 21.647], [2.847, 21.098, 21.647], [0.412, 21.793, 21.647], [2.151, 23.532, 21.647], [4.586, 17.62, 23.648], [1.108, 14.142, 23.648], [3.89, 20.054, 23.648], [2.847, 15.881, 23.648], [0.412, 16.577, 23.648], [-2.022, 17.272, 23.648], [2.151, 18.315, 23.648], [-0.283, 19.011, 23.648], [-2.718, 19.706, 23.648], [1.456, 20.75, 23.648], [-0.979, 21.445, 23.648], [1.804, 11.708, 23.648], [0.76, 23.184, 23.648], [3.542, 13.447, 23.648], [5.281, 15.186, 23.648]]}, "structure_relaxed_by_DFT": {"cell_angstrom": [[5.217, 5.217, 0.0], [-5.217, 10.433, 0.0], [0.0, 0.0, 29.148]], "elements": ["O", "O", "O", "O", "O", "O", "Ca", "Ca", "Ca", "W", "W", "W", "O", "O", "O", "O", "O", "O", "O", "O", "O", "O", "O", "O", "Ca", "Ca", "Ca", "W", "W", "W", "O", "O", "O", "O", "O", "O", "O", "O", "O", "O", "O", "O", "Ca", "Ca", "Ca", "W", "W", "W", "O", "O", "O", "O", "O", "O", "O", "O", "O", "O", "O", "O", "Ca", "Ca", "Ca", "W", "W", "W", "O", "O", "O", "O", "O", "O", "Ni", "Ni", "Ni", "Ni", "Ni", "Ni", "Ni", "Ni", "Ni", "Ni", "Ni", "Ni", "Ni", "Ni", "Ni", "Ni", "Ni", "Ni", "Ni", "Ni", "Ni", "Ni", "Ni", "Ni", "Ni", "Ni", "Ni", "Ni", "Ni", "Ni", "Ni", "Ni", "Ni", "Ni", "Ni", "Ni", "Ni", "Ni", "Ni", "Ni", "Ni", "Ni", "Ni", "Ni", "Ni", "Ni", "Ni", "Ni", "Ni", "Ni", "Ni", "Ni", "Ni", "Ni", "Ni", "Ni", "Ni", "Ni", "Ni", "Ni"], "positions_angstrom": [[-1.148, 11.318, 5.5], [4.069, 6.101, 5.5], [-1.148, 6.101, 5.5], [1.153, 4.341, 5.501], [1.153, 9.557, 5.501], [-4.063, 9.557, 5.501], [2.61, 2.612, 6.505], [2.61, 7.829, 6.505], [-2.606, 7.829, 6.505], [0.002, 0.004, 6.503], [0.002, 5.221, 6.503], [0.002, 10.437, 6.503], [-0.913, 14.364, 7.402], [-0.913, 3.931, 7.402], [-0.913, 9.147, 7.402], [0.915, 1.295, 7.402], [0.915, 6.512, 7.402], [0.915, 11.728, 7.402], [-1.743, 11.683, 8.287], [3.473, 6.466, 8.287], [-1.743, 6.466, 8.287], [1.745, 3.975, 8.285], [1.745, 9.191, 8.285], [-3.472, 9.191, 8.285], [0.001, 2.611, 9.237], [0.001, 7.827, 9.237], [0.001, 13.044, 9.237], [-2.607, 10.436, 9.245], [2.61, 5.219, 9.245], [-2.607, 5.219, 9.245], [3.867, 4.403, 10.221], [-1.349, 4.403, 10.221], [-1.349, 9.62, 10.221], [-3.867, 11.247, 10.221], [1.349, 6.03, 10.221], [1.349, 11.247, 10.221], [1.306, 3.42, 11.114], [1.329, 8.651, 11.095], [-3.909, 8.652, 11.096], [-1.326, 12.22, 11.114], [3.909, 6.991, 11.108], [-1.311, 7.001, 11.078], [0.005, -0.02, 12.157], [0.013, 5.212, 12.107], [-0.014, 10.444, 12.123], [2.597, 2.602, 12.048], [2.619, 7.827, 12.024], [-2.609, 7.818, 12.006], [-3.413, 11.776, 13.032], [1.836, 6.566, 13.008], [1.827, 11.758, 12.964], [3.373, 3.891, 12.998], [-1.785, 3.854, 13.009], [-1.825, 9.074, 12.996], [0.797, 3.864, 14.204], [0.778, 9.111, 14.049], [-4.438, 9.085, 14.182], [-0.807, 11.766, 14.146], [4.417, 6.585, 14.247], [-0.739, 6.503, 14.055], [-2.62, 10.408, 14.831], [2.61, 5.224, 14.826], [-2.592, 5.212, 14.749], [0.003, 2.633, 15.227], [0.003, 7.821, 15.021], [0.003, 13.0, 15.172], [1.423, 1.656, 15.947], [1.434, 6.978, 15.807], [1.489, 12.074, 15.746], [-1.417, 14.015, 15.811], [-1.394, 3.63, 15.974], [-1.458, 8.633, 15.735], [4.654, 17.563, 17.712], [1.165, 14.129, 17.734], [3.946, 19.973, 17.592], [2.946, 15.834, 17.814], [0.46, 16.52, 17.591], [-1.956, 17.15, 17.739], [2.156, 18.269, 17.611], [-0.293, 18.997, 17.658], [-2.671, 19.672, 17.675], [1.481, 20.687, 17.765], [-0.934, 21.446, 17.747], [1.835, 11.703, 17.602], [0.835, 23.123, 17.577], [3.62, 13.452, 17.617], [5.36, 15.165, 17.714], [5.664, 16.562, 19.664], [2.19, 13.088, 19.636], [-0.248, 13.78, 19.66], [3.931, 14.817, 19.684], [1.471, 15.528, 19.664], [-0.933, 16.19, 19.595], [3.214, 17.289, 19.666], [0.758, 17.977, 19.616], [-1.668, 18.635, 19.676], [2.524, 19.674, 19.617], [0.075, 20.383, 19.683], [-2.361, 21.099, 19.638], [1.826, 22.123, 19.67], [-0.603, 22.826, 19.621], [1.141, 24.554, 19.614], [1.456, 10.325, 21.62], [3.195, 12.064, 21.62], [0.761, 12.759, 21.62], [4.934, 13.802, 21.62], [2.5, 14.498, 21.62], [0.065, 15.194, 21.62], [4.238, 16.237, 21.62], [1.804, 16.932, 21.62], [-0.63, 17.628, 21.62], [3.543, 18.671, 21.62], [1.108, 19.367, 21.62], [-1.326, 20.062, 21.62], [2.847, 21.106, 21.62], [0.413, 21.801, 21.62], [2.152, 23.54, 21.62], [4.586, 17.628, 23.621], [1.108, 14.15, 23.621], [3.891, 20.062, 23.621], [2.847, 15.889, 23.621], [0.413, 16.585, 23.621], [-2.022, 17.28, 23.621], [2.152, 18.324, 23.621], [-0.283, 19.019, 23.621], [-2.717, 19.715, 23.621], [1.456, 20.758, 23.621], [-0.978, 21.454, 23.621], [1.804, 11.716, 23.621], [0.761, 23.192, 23.621], [3.543, 13.455, 23.621], [5.282, 15.194, 23.621]]}, "run_times": ["search of a film's placings with PET-MAD (132 atoms): 129 s on 16 vCPUs (Intel Xeon).", "r²SCAN+rVV10 relaxation of a slab (132 atoms): 1,044 s on 60 vCPUs (AMD EPYC).", "r²SCAN+rVV10 relaxation of a slab, 4 runs (60 to 72 atoms): 93 to 358 s each on 16 vCPUs (AMD EPYC, Intel Xeon).", "r²SCAN+rVV10 levels of a slab (132 atoms): 398 s on 60 vCPUs (Intel Xeon)."]}